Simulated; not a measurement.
{"formula": "Ba4MgSn3O12", "space_group": "Im-3m", "property": "magnetic ground state among collinear orders", "method": {"name": "r²SCAN", "program": "dft", "known_error": "On oxides and halides that come out as metals without a U in our tests, it told rightly whether a magnet has a net moment or is an antiferromagnet in 25 of 44, and gave moments to 32 of 38 that have no magnetic order. Its competing phases and elements may have used any of our builds. Put on one zero, their energies agreed within 0.13 meV per atom in nine of ten, but about one magnetic run in fifty ended in another state."}, "notes": ["The moments are spins alone, and a site's is that within a sphere whose radius is about 0.4 of its atom's shortest bond.", "A label such as O1 counts that element's sites, in the structure's order.", "The values with spin–orbit coupling rest on a further run, with no atom moved and the spins started along c. All the others leave it out.", "r²SCAN can give a metal moments that are too large, or that the real one lacks, and can choose the wrong order."], "caution": "Some of these results are doubtful; see the notes after them.", "values": {"magnetic_order": "ferromagnetic", "kind_of_order_is_decided_in_this_method": true, "net_moment_μB_per_formula_unit": 2.0, "magnetisation_T": 0.082, "site_moments_μB": {"O1": 0.09, "O2": 0.23}, "spin_polarisation_at_fermi_level_percent": -100, "whole_band_gap_of_the_insulating_spin_eV": 3.39, "with_spin_orbit": {"sizes_of_spin_moments_μB": {"O": {"from": 0.1, "to": 0.23}}, "net_spin_moment_μB_per_formula_unit": 2.0}, "without_it_on_the_same_k_points": {"sizes_of_spin_moments_μB": {"O": {"from": 0.1, "to": 0.23}}, "net_spin_moment_μB_per_formula_unit": 2.0}, "list_of_orders": [{"order": "parallel spins", "energy_meV_per_magnetic_atom": 0}, {"order": "spins opposed in none of the O2–O2 pairs at 4.07 Å, all at 5.04 Å and all at 5.86 Å", "energy_meV_per_magnetic_atom": 7.1}, {"order": "spins opposed in none of the O2–O2 pairs at 4.07 Å and all at 5.86 Å (0.2 μB on only 1/3 of the O)", "energy_meV_per_magnetic_atom": 12.1}, {"order": "spins opposed in 2/3 of the O2–O2 pairs at 4.07 Å, half at 5.04 Å and half at 5.86 Å", "energy_meV_per_magnetic_atom": 13.5}]}, "structure": {"cell": {"a": 8.28}, "sites": [["Ba", "8c", 0.25, 0.25, 0.25], ["Mg", "2a", 0, 0, 0], ["Sn", "6b", 0, 0.5, 0.5], ["O", "12d", 0.25, 0, 0.5], ["O", "12e", 0.2543, 0, 0]], "relaxed_in": "r²SCAN", "starting_structure": "a calculated one from the Alexandria database"}, "ground_state": {"method": "r²SCAN", "program": "dft", "energy_above_hull_meV_per_atom": 85}, "notes_on_the_results": {"notes": ["By their coarse meshes of k-points, the list's energies can be several meV off.", "The polarisation is averaged over about 0.1 eV, and is negative since it favours the minority spin.", "This is the lowest state found from 11 collinear starts. The list's distances and energies, per magnetic atom, are from rougher runs with fewer k-points, on the structure relaxed from parallel spins. With the full k-points, and relaxed only where that promised a gain, the best other state lies 9.4 meV per magnetic atom higher. The list leaves out the state without moments, which lies at +24. The atoms that count as magnetic here are half of the O.", "The ground state's Fermi level lies about 0.3 eV below a gap of about 2.9 eV, with 2 holes between them for every 20 atoms. It is a half-metal, with its gap in the majority spin. The crystal's carriers and moments are those of holes in its anions' p bands. A functional without exact exchange spreads such holes too far, and so can a hybrid on the same symmetric structure. A real crystal would probably trap them, on single anions or in bonds between two, and not be a magnetic metal."]}}